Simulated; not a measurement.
{"step": "Si2H6* → 2 SiH3*", "covered_by": "CH3*, 14 in the cell, or 10.3 a nm²", "face": "C54-TiSi₂(111)", "about": "Part of a network of reactions for the thermal atomic layer deposition of TiSi2 on itself. The slab was cut from the crystal at rev-vdW-DF2's lattice (a = 4.805, b = 8.267, c = 8.541 Å), and is 6.9 Å thick, with its lowest 42% of atoms held and Si outermost. In rev-vdW-DF2 it had the lowest surface energy of 26 endings of 9 low-index faces that aren't polar, each in its smallest cell, at chemical potentials midway between those of the film's equilibria with its two neighbouring solids. In rev-vdW-DF2's tests of this slab with Cl, CO and an adatom, a finer k-mesh than the energies' moved an energy of adsorption by up to 0.01 eV (1.1%), a wider cell (where the site was the same) by 0.006 eV (0.5%), and more held layers by 0.04 eV (3.5%), where the percentages are of those energies' mean size. The film is taken to be this form of the crystal, though it may grow in another, or be amorphous.", "method": "Plane-wave PAW DFT in our DFT code. rev-vdW-DF2 made the structures and vibrations, from starts that learned potentials proposed, and r²SCAN+rVV10, optB88-vdW and RPBE are single points on those structures. optB88-vdW is close kin to rev-vdW-DF2, so their agreement shows little. RPBE has no dispersion, so it binds large fragments too weakly, to the slab and to each other. A star marks what is adsorbed. Energies are electronic, with no zero-point energy unless they say so. PET-MAD ran with D3 dispersion. The slab is Ti24Si48, with its lowest 30 atoms held, in a cell of 1.36 nm² by 27.5 Å, with a dipole correction. Its k-mesh is 2×2 shifted for structures and 3×3 for energies, which are extrapolated from a Gaussian smearing of 0.2 eV. Each energy had a search for lower electronic states. rev-vdW-DF2's also tested for a magnet, and the other methods have spin only where it found one. In a bond or a structure the slab's atoms are marked (s) and the layer's (l), and z is from the slab's highest atom under the layer alone. Atoms count as bonded within 1.22 times the sum of their covalent radii plus 0.1 Å, and hollows of different stacking aren't told apart. Wavenumbers are with the slab held still, so by the reduced mass the stretch of a bond to one of its atoms is too low, by up to about half where that atom is much the lighter. The layer is held still too, so the stretch of a heavy atom's bond to one of its light atoms can be several times too low. The layer's copies are spectators, and whatever the equation names is added to them. Every structure has that same count, which stay whole on the slab but are arranged anew, and its energy is taken against the layer alone, as its own search arranged it, which needn't be the lowest way. What is added can squeeze the spectators into the rest of a small cell, which can cost more than on a wide face at this coverage. Only a metal atom that is added, bare or in a complex, may bond to spectators, and not if one of its ligands is their like. Any other bond to one counts as another species, and so as another step. Whether such a layer would form, or last at a process's temperature, isn't tested here. Each reactant and product is at its lowest found, in a cell of its own with the whole layer. But Si2H6* was sought by landing the free molecule, so a lower form may lie behind a barrier. A path may pass through such a form, and the values still count from the given one.", "the_layer_alone_in_rev-vdW-DF2": {"copies_by_their_bonds": {"C to 1 Si": 9, "C to 1 Si and 1 Ti; H to 1 Ti": 3, "C to 1 Si and 1 Ti": 1, "C to 1 Si and 2 Ti; H to 1 Ti (×2)": 1}, "it_rebuilds_the_face": "It moves atoms of the slab by up to about 1.6 Å."}, "search": "The learned potential PET-MAD began 18 scans and 40 guesses with the bonds half made, tried tops in 64 further arrangements of the spectators, and refined the lowest. DFT tried 3 of its lowest paths, and a lower one may exist. Moves between sites, of the spectators too, are taken to be faster than the step.", "known_errors": ["Against 15 barriers of small molecules on Ru, Rh, Ir and NiAl, derived from measurements (three are those of functionals that match molecular beams, one of them RPBE), the mean absolute error was 0.41 eV (46% of the mean size) in rev-vdW-DF2, 0.50 (55%) in r²SCAN+rVV10, 0.35 (39%) in optB88-vdW and 0.16 (18%) in RPBE. On average rev-vdW-DF2 put the 7 from the gas 0.56 eV (77%) too low, the 5 splittings on the surface 0.29 eV (31%) too low and the 3 recombinations 0.28 eV (22%) too high. In rev-vdW-DF2, 29 differences between them of over 0.2 eV (0.87 on average) were 58% off, and 86% had the right sign. So rev-vdW-DF2 missed our pass mark (0.2 eV and 25%, with differences under 50% off and 85% right in sign). RPBE met it. Trends between faces are barely tested. No measured case had a halogen, a precursor or a large ligand, or was on Mo or a silicide.", "That check is of clean faces. Among spectators only two values were checked, water's binding among O on Ru and CO's barrier to burning among O on Rh (with 0.44 of a layer, against the measured 0.5), and the mean absolute error was 0.18 eV (20% of the mean size) in rev-vdW-DF2, 0.33 (37%) in r²SCAN+rVV10, 0.18 (21%) in optB88-vdW and 0.27 (30%) in RPBE. These are too few for a pass.", "A lower arrangement may exist. A fragment that is no step's reactant has seldom had such a start.", "Of 161 random states and tops on covered faces, a search twice as long from another seed found one lower by over 0.1 eV for 29 (18%), by 1.12 eV at most, and only a higher one for 25. It found one for 1 of the 2 that had none.", "In 14 random cases with no spin in the narrower cells, VASP's r²SCAN+rVV10 gave the saddles' heights over their two ends within 0.008 eV of this program's on average (1.0% of their mean size), and 0.04 eV at worst."], "outcome": "The top is a saddle that was converged on DFT's forces, with a negative curvature along its mode. DFT relaxations from its two sides gave the structures before and after it. Those could stop at 0.05 eV/Å, so either may be a shelf and no true minimum.", "top_above_the_reactants_eV": {"covered": {"r²SCAN+rVV10": 3.57, "optB88-vdW": 3.53, "RPBE": 3.45}}, "top_above_the_free_molecule_eV": {"covered": {"r²SCAN+rVV10": 3.26, "optB88-vdW": 3.11, "RPBE": 3.63, "signs": "agree"}}, "top_above_the_products_eV": {"covered": {"r²SCAN+rVV10": 2.98, "optB88-vdW": 2.54, "RPBE": 1.94}}, "reaction_energy_eV": {"covered": {"r²SCAN+rVV10": 0.59, "optB88-vdW": 1.0, "RPBE": 1.51, "signs": "agree"}, "clean": {"rev-vdW-DF2": -0.34, "r²SCAN+rVV10": -0.37, "optB88-vdW": -0.3, "RPBE": -0.29}}, "rates": {"about": "By transition-state theory, at kT/h over the highest in free energy of the top and the two sides, with no tunnelling, diffusion or count of equivalent paths. Where two fragments meet, a constant is per site, and is to be multiplied by both coverages. The adsorbate's atoms vibrate harmonically on a rigid slab, with imaginary modes and those under 50 cm⁻¹ raised to that, which understates the entropy of what is loosely bound. They leave out the layer's own vibrations and the entropy of its arrangements.", "°C": [200, 300, 400], "forward": {"rev-vdW-DF2_zero_point_change_to_the_top_eV": -0.16, "rev-vdW-DF2_prefactor_over_the_top_at_300_°C_per_s": "1.0e+15", "log10_rate_constant_per_s": {"rev-vdW-DF2": [-20.8, -14.4, -9.9], "r²SCAN+rVV10": [-21.5, -15.0, -10.4], "optB88-vdW": [-21.1, -14.7, -10.1], "RPBE": [-20.2, -13.9, -9.5], "range": [1.3, 1.1, 0.9], "range_without_RPBE": [0.7, 0.6, 0.5]}}, "backward": {"rev-vdW-DF2_zero_point_change_to_the_top_eV": -0.25, "rev-vdW-DF2_prefactor_over_the_top_at_300_°C_per_s": "2.7e+18", "log10_rate_constant_per_s": {"rev-vdW-DF2": [-8.2, -3.3, 0.2], "r²SCAN+rVV10": [-11.0, -5.6, -1.8], "optB88-vdW": [-6.3, -1.7, 1.5], "RPBE": [0.0, 6.0], "range_without_RPBE": [4.7, 3.9, 3.3]}}, "from_the_gas": {"about": "Of an ideal gas that is trapped at every collision, and then either leaves or takes this step, on 15 sites a nm². It assumes a free way to where the path begins, which may be a ready hole in the layer, so the real chance may be orders of magnitude lower.", "collisions_per_site_and_s_at_10_Pa": [10000.0, 9300.0, 8600.0], "log10_chance_per_collision_if_the_way_in_is_free": {"rev-vdW-DF2": [-32.9, -26.9, -22.6], "r²SCAN+rVV10": [-33.7, -27.5, -23.2], "optB88-vdW": [-32.1, -26.2, -22.0], "RPBE": [-37.6, -30.8, -25.9], "range": [5.5, 4.6, 3.9], "range_without_RPBE": [1.6, 1.3, 1.2]}}}, "in_rev-vdW-DF2": {"apart": {"Si2H6*": "it lies clear of the slab", "SiH3*": "Si to 1 Si and 1 Ti; H to 1 Ti"}, "along_the_path": {"before": {"eV_against_the_top_on_the_structures_mesh": -2.98, "parting_Si1–Si5_Å": 2.35, "bonded": "it lies clear of the slab"}, "top": {"eV_against_the_top_on_the_structures_mesh": 0.0, "parting_Si1–Si5_Å": 4.33, "bonded": "it lies clear of the slab"}, "after": {"eV_against_the_top_on_the_structures_mesh": -0.03, "parting_Si1–Si5_Å": 5.42, "bonded": "it lies clear of the slab"}}, "at_the_top": {"bonds_to_the_slab_Å": "none, and the nearest contact is 5.02 Å", "own_bonds_Å": {"Si1–H2": 1.5, "Si1–H3": 1.5, "Si1–H4": 1.5, "Si5–H6": 1.49, "Si5–H7": 1.5, "Si5–H8": 1.5}, "bader_charge_e": -0.14, "bader_charges_e": {"Si1": 1.83, "H2": -0.65, "H3": -0.66, "H4": -0.66, "Si5": 1.95, "H6": -0.64, "H7": -0.65, "H8": -0.65}, "work_function_eV": {"the_layer_alone": 3.66, "with_it": 4.21}, "moment_of_the_cell_μB": 0.22, "wavenumbers_cm-1": "48i 36 40 46 57 60 67 73 103 121 150 180 663 716 900 902 905 906 2065 2104 2106 2123 2145 2161", "to_the_nearest_spectators_Å": ["Si1–H(l) 2.89", "Si5–H(l) 2.89", "Si1–H(l) 2.92"], "structure_Å": "Si1 0.00 0.00 3.88; H2 0.85 -0.74 4.86; H3 -1.25 -0.80 3.64; H4 -0.41 1.31 4.49; Si5 3.27 2.69 4.78; H6 2.95 1.75 5.90; H7 2.68 4.04 5.03; H8 4.75 2.81 4.60; H(l) 0.83 -2.01 1.97; H(l) 3.72 1.42 2.23; H(l) 0.36 0.33 1.00"}}, "notes": ["On the clean face's lowest proposed path DFT found no saddle, as it only falls towards the products, so there is no top to compare.", "Si2H6* is bound differently on the clean face (Si to 1 Si and 1 Ti; H to 1 Si and 1 Ti), so the two faces' values are of unlike states.", "In RPBE the reactant lies above the free molecule at this structure, so barriers and rates from that state mean little there."], "doubts": ["Some of these results are doubtful; see the notes after them."], "notes_on_the_results": {"doubts": ["Si2H6*, with the layer, moves an atom of the slab by about 1.79 Å, so it doesn't simply lie on the face as that was cut.", "In rev-vdW-DF2 2 of 5 starts of Si2H6* didn't stay as they were. The lowest of those became SiH3SiH2* + H*, 2.63 eV above the given state, which may be short-lived.", "In rev-vdW-DF2 2 of 5 starts of Si2H6* on the clean face didn't stay as they were. The lowest of those became SiH3SiH2* + H*, 0.02 eV below the given state, which may be short-lived.", "SiH3*, with the layer, moves an atom of the slab by about 1.89 Å, so it doesn't simply lie on the face as that was cut.", "The top, with the layer, moves an atom of the slab by about 1.63 Å, so it doesn't simply lie on the face as that was cut.", "The top had the program's warning on its electronic state: changed order.", "In rev-vdW-DF2 the minimum just after the top is shallow, and lies about 2.69 eV above the products' own states. The way on from there wasn't followed, so the barrier may be too low.", "Past the top one product has yet to bond to the surface. DFT didn't follow the rest of the way, so the barrier may be too low."]}, "run_times": ["a search for a fragment's layers with the learned potential PET-MAD (168 atoms): 6,295 s on 16 vCPUs (AMD EPYC).", "anneals by molecular dynamics, and relaxations with a learned potential, and not DFT (128 atoms): 128 s on one shared H100.", "relaxations with a learned potential, and not DFT (128 atoms): 2 s on one shared H100.", "rev-vdW-DF2 relaxation of a slab in our DFT code, 4 runs (128 atoms): 101 to 223 s each on 16 vCPUs (AMD EPYC).", "rev-vdW-DF2 single point on a slab in our DFT code, with a search for lower electronic states, 4 runs (128 to 136 atoms): 39 to 421 s each on 16 vCPUs (AMD EPYC).", "a search for a fragment's poses with the learned potential PET-MAD (80 atoms): 400 s on 16 vCPUs (AMD EPYC).", "a search for a step's saddles with the learned potential PET-MAD, 2 runs (80 to 136 atoms): 1,278 to 2,904 s each on 16 vCPUs (AMD EPYC).", "a search for a fragment's poses among spectators with the learned potential PET-MAD (136 atoms): 3,102 s on 16 vCPUs (Intel Xeon).", "rev-vdW-DF2 search for a saddle and its ends in our DFT code, with the learned potential PET-MAD choosing the steps, 2 runs (136 atoms): 1,074 to 6,226 s each on 16 vCPUs (AMD EPYC, Intel Xeon).", "r²SCAN+rVV10 single point on a slab in our DFT code, with a search for lower electronic states (128 atoms): 388 s on 16 vCPUs (Intel Xeon).", "optB88-vdW single point on a slab in our DFT code, with a search for lower electronic states (128 atoms): 56 s on 16 vCPUs (AMD EPYC).", "RPBE single point on a slab in our DFT code, with a search for lower electronic states (128 atoms): 42 s on 16 vCPUs (AMD EPYC).", "r²SCAN+rVV10 single point on a slab in our DFT code, with a search for lower electronic states, 2 runs (136 atoms): 284 to 320 s each on 32 vCPUs (AMD EPYC).", "optB88-vdW single point on a slab in our DFT code, with a search for lower electronic states, 2 runs (136 atoms): 124 to 286 s each on 32 vCPUs (AMD EPYC).", "RPBE single point on a slab in our DFT code, with a search for lower electronic states, 2 runs (136 atoms): 142 to 564 s each on 32 vCPUs (AMD EPYC, Intel Xeon).", "rev-vdW-DF2 force constants of an adsorbate by finite differences in our DFT code, 4 runs (136 atoms): 420 to 801 s each on 16 vCPUs (AMD EPYC, Intel Xeon).", "rev-vdW-DF2 single point on a slab in our DFT code, with a search for lower electronic states (136 atoms): 287 s on 32 vCPUs (AMD EPYC)."]}